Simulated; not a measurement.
{"formula": "LiGaSi2O6", "space_group": "P2_1/c", "property": "electric field gradients and quadrupole couplings", "method": {"name": "r²SCAN", "program": "dft", "known_error": "In our tests on 74 crystals, 83 quadrupole couplings of various elements lay typically 10% from the measured ones, and within 25% four times in five, though small ones can be far off."}, "notes": ["The gradients are for atoms at rest. Vzz is the tensor's principal value of largest size. A coupling is the size of eQVzz/h, for the isotope's tabulated quadrupole moment Q (Stone, IAEA, INDC(NDS)-0833, 2021). A site's number counts its element's sites in the structure's order.", "The remaining notes are on the crystal's structure and ground state.", "The gap in r²SCAN is typically 20 to 30% too narrow, by our tests."], "values": {"sites": {"Li": {"Vzz_1e21_V_per_m2": -0.11, "asymmetry": 0.47, "isotope": "7Li", "quadrupole_coupling_size_MHz": 0.106, "highest_NQR_line_MHz": 0.055}, "Ga": {"Vzz_1e21_V_per_m2": -1.23, "asymmetry": 0.61, "Vzz_axis": "at 45° to its shortest bond (to O)", "isotope": "69Ga", "quadrupole_coupling_size_MHz": 5.1, "highest_NQR_line_MHz": 2.71}, "Si1": {"Vzz_1e21_V_per_m2": -2.43, "asymmetry": 0.31}, "Si2": {"Vzz_1e21_V_per_m2": -2.63, "asymmetry": 0.48}, "O1": {"Vzz_1e21_V_per_m2": 8.18, "asymmetry": 0.41, "isotope": "17O", "quadrupole_coupling_size_MHz": 5.06, "highest_NQR_line_MHz": 1.47}, "O2": {"Vzz_1e21_V_per_m2": 7.96, "asymmetry": 0.09, "isotope": "17O", "quadrupole_coupling_size_MHz": 4.92, "highest_NQR_line_MHz": 1.48}, "O3": {"Vzz_1e21_V_per_m2": -6.11, "asymmetry": 0.65, "isotope": "17O", "quadrupole_coupling_size_MHz": 3.78, "highest_NQR_line_MHz": 1.06}, "O4": {"Vzz_1e21_V_per_m2": -6.05, "asymmetry": 0.66, "isotope": "17O", "quadrupole_coupling_size_MHz": 3.74, "highest_NQR_line_MHz": 1.05}, "O5": {"Vzz_1e21_V_per_m2": 7.47, "asymmetry": 0.34, "isotope": "17O", "quadrupole_coupling_size_MHz": 4.62, "highest_NQR_line_MHz": 1.36}, "O6": {"Vzz_1e21_V_per_m2": 8.46, "asymmetry": 0.37, "isotope": "17O", "quadrupole_coupling_size_MHz": 5.24, "highest_NQR_line_MHz": 1.53}}}, "structure": {"cell": {"a": 9.166, "b": 8.599, "c": 5.234, "beta": 102.33}, "sites": [["Li", "4e", 0.2487, 0.0069, 0.0161], ["Ga", "4e", 0.2503, 0.6502, 0.0179], ["Si", "4e", 0.0482, 0.1594, 0.2732], ["Si", "4e", 0.4503, 0.1603, 0.6969], ["O", "4e", 0.1095, 0.2323, 0.0283], ["O", "4e", 0.1153, 0.5122, 0.8055], ["O", "4e", 0.1352, 0.668, 0.2963], ["O", "4e", 0.3657, 0.6668, 0.738], ["O", "4e", 0.3767, 0.5045, 0.2338], ["O", "4e", 0.3947, 0.2183, 0.3958]], "relaxed_in": "r²SCAN", "starting_structure": "a measured one from the Crystallography Open Database"}, "ground_state": {"method": "r²SCAN", "program": "dft", "energy_above_hull_meV_per_atom": 12, "magnetic_order": "none"}, "notes_on_the_results": {"notes": ["By Löwdin's projections, Ga's p orbital along the axis of Vzz holds 0.43 electrons, and the two across it 0.42 each on average. These counts move charge from anions to cations, so they compare only between sites with like neighbours, and to about 0.03 electron. In our tests an imbalance of under 0.2 electron followed the gradient poorly."]}, "run_times": {"this_property": ["r²SCAN single point with electric field gradients (40 atoms, 112 k-points): 17 s on 16 vCPUs (AMD EPYC).", "r²SCAN single point (40 atoms, 112 k-points): 24 s on 16 vCPUs (AMD EPYC).", "Together these used 11 vCPU-minutes."]}}